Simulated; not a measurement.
{"formula": "LaYSc6", "space_group": "P-6m2", "property": "optical response and colour of a metal", "method": {"name": "r²SCAN", "program": "dft", "known_error": "In our tests on 21 metals, its reflectance near 633 nm missed the measured one by 4 percentage points in the median, but by 19 to 28 in copper, TiN and AuAl₂, and in an earlier test by 38 in VN."}, "notes": ["The spectrum is that of independent particles, without local fields or spin–orbit coupling. The free electrons' damping isn't calculated, but taken as 0.1 eV. The transitions between bands are smeared by 0.1 eV, and their lifetimes, which would smooth peaks and dips, are left out.", "A reflectance is a flat surface's at normal incidence, and the colour is that of its mirror reflection in daylight. They and ε are means over polarisations. The film is free-standing and has that mean ε, and the sunlight is AM1.5G. The sphere is far smaller than the wavelength, and a value for a range is a mean over photon energy.", "These are the figures of the magnetic order that is given, and can change much with that order. The plasma energy and colour can be far off if the moments are false. r²SCAN misplaces the f levels of La, so the transitions from or to them are unreliable.", "The lowest plasmon is taken as the first energy at which ε₁ rises through zero with an ε₂ under 2, or under 5 if that zero is sharp. The strongest peak of energy loss can lie far higher.", "The remaining notes are on the crystal's structure and ground state.", "r²SCAN can give a metal moments that are too large, or that the real one lacks, and can choose the wrong order."], "values": {"unscreened_plasma_energy_of_free_electrons_eV": 2.23, "least_unscreened_plasma_energy_over_polarisations_eV": 1.66, "polarisation_of_plasmon_and_onset": "along c", "lowest_plasmon_eV": 7.82, "interband_onset_eV": null, "reflectance_percent": {"450 nm": 61, "550 nm": 58, "633 nm": 56, "650 nm": 55}, "permittivity_at_633_nm": {"ε1": -0.74, "ε2": 21}, "interband_ε2": {"0.5 eV": 47, "0.75 eV": 36, "1 eV": 38, "1.25 eV": 26, "1.5 eV": 20, "2 eV": 21, "3 eV": 8.5, "5 eV": 5.0}, "plasmonic_quality_−ε1/ε2_at_633_nm": 0.03, "colour_CIELAB": {"L*": 81, "a*": -1, "b*": -2, "C*": 3}, "sunlight_absorbed_by_an_opaque_piece_percent": 42, "daylight_through_a_10_nm_film_percent": 22, "width_of_hyperbolic_range_eV": 0.0, "absorption_of_a_small_sphere_in_water_um2_per_um3": {"400 to 700 nm": 18, "700 to 1350 nm": 5.8}, "mean_interband_ε2_from_800_to_2500_nm": 32}, "structure": {"cell": {"a": 6.839, "c": 5.438}, "sites": [["La", "1a", 0, 0, 0], ["Y", "1d", "1/3", "2/3", 0.5], ["Sc", "3j", 0.5047, 0.4953, 0], ["Sc", "3k", 0.8281, 0.1719, 0.5]], "relaxed_in": "r²SCAN", "starting_structure": "a calculated one from the Alexandria database"}, "ground_state": {"method": "r²SCAN", "program": "dft", "energy_above_hull_meV_per_atom": 53, "magnetic_order": "ferromagnetic"}, "notes_on_the_results": {"notes": ["The free electrons' plasma energy is 2.23 eV (1.7 across c and 3.1 along c). The plasmon is given for light polarised along c, where the crystal conducts best. That polarisation's ε₁ first rises through zero at 0.63 eV, but with an ε₂ of 39 that is too damped to count as a plasmon. The lowest zero that is sharp, or has little loss, is the plasmon at 7.82 eV. By axis, the lowest plasmons are: 7.74 eV (a zero at 0.66 eV is too damped) across c and 7.82 eV (a zero at 0.63 eV is too damped) along c.", "Up to 8 eV, the mean ε₂ of the transitions between bands has a local peak of 3.5 at 6.5 eV. For light polarised along c, the ε₂ of the transitions between bands is already over 1 at 0.3 eV, the lowest energy that is looked at, so no onset is given. A clear window, in which it stays under 1 just above the plasmon, is looked for only where the plasmon lies under 5 eV.", "At 633 nm, by axis, ε is −2.2 + 22i across c and 2.2 + 20i along c. Depending on the polarisation, it reflects 57% across c and 52% along c, a contrast of 5 points.", "The absorption of a small sphere of it in water has no strong, clear peak between 0.5 and 5 eV, but rises to 105 μm² per μm³ by 5 eV. The sphere's plasmon needs ε₁ near −3.5 and a small ε₂.", "From 0.98 eV to 1.22 eV, ε₁ is negative for one polarisation and positive for another, and that is the widest of several such stretches. But to count as hyperbolic it has to be larger in size than ε₂ in both, and no such range is 0.05 eV wide. Within that stretch it comes nearest at 1.01 eV, where ε is 2.5 + 33i across c and −4.2 + 49i along c."]}, "run_times": {"this_property": ["r²SCAN single point with independent-particle optics (8 atoms, 576 k-points, 156 bands, k·p interpolation between the k-points, spin-polarised): 3.5 min on 4 vCPUs (AMD EPYC)."]}}